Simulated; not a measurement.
{"formula": "Cu8Ga", "space_group": "I4/mmm", "property": "optical response and colour of a metal", "method": {"name": "r²SCAN", "program": "dft", "known_error": "In our tests on 21 metals, its reflectance near 633 nm missed the measured one by 4 percentage points in the median, but by 19 to 28 in copper, TiN and AuAl₂, and in an earlier test by 38 in VN."}, "notes": ["The spectrum is that of independent particles, without local fields or spin–orbit coupling. The free electrons' damping isn't calculated, but taken as 0.1 eV. The transitions between bands are smeared by 0.1 eV, and their lifetimes, which would smooth peaks and dips, are left out.", "A reflectance is a flat surface's at normal incidence, and the colour is that of its mirror reflection in daylight. They and ε are means over polarisations. The film is free-standing and has that mean ε, and the sunlight is AM1.5G. The sphere is far smaller than the wavelength, and a value for a range is a mean over photon energy.", "r²SCAN puts the filled d bands of Cu too high, so any transitions from them begin too low, in a true metal by some tenths of an eV.", "The lowest plasmon is taken as the first energy at which ε₁ rises through zero with an ε₂ under 2, or under 5 if that zero is sharp. The strongest peak of energy loss can lie far higher. Over 8 eV ε₁ often grazes zero, so the plasmon can be many eV wide, and another zero could have counted. Its energy hasn't been tested against measurement."], "values": {"unscreened_plasma_energy_of_free_electrons_eV": 8.2, "least_unscreened_plasma_energy_over_polarisations_eV": 8.02, "polarisation_of_plasmon_and_onset": "none, as they are those of the mean ε", "lowest_plasmon_eV": 11.14, "interband_onset_eV": null, "reflectance_percent": {"450 nm": 55, "550 nm": 67, "633 nm": 84, "650 nm": 86}, "permittivity_at_633_nm": {"ε1": -13, "ε2": 5.0}, "interband_ε2": {"0.5 eV": 79, "0.75 eV": 26, "1 eV": 11, "1.25 eV": 6.4, "1.5 eV": 3.6, "2 eV": 4.4, "3 eV": 7.0, "5 eV": 6.5}, "plasmonic_quality_−ε1/ε2_at_633_nm": 2.6, "colour_CIELAB": {"L*": 87, "a*": 6, "b*": 12, "C*": 14}, "sunlight_absorbed_by_an_opaque_piece_percent": 18, "daylight_through_a_10_nm_film_percent": 45, "width_of_hyperbolic_range_eV": 0.0, "absorption_of_a_small_sphere_in_water_um2_per_um3": {"400 to 700 nm": 28, "700 to 1350 nm": 0.93}, "mean_interband_ε2_from_800_to_2500_nm": 19}, "structure": {"cell": {"a": 7.636, "c": 3.628}, "sites": [["Cu", "8h", 0.332, 0.332, 0], ["Cu", "8i", 0.3352, 0, 0], ["Ga", "2a", 0, 0, 0]], "relaxed_in": "r²SCAN", "starting_structure": "a calculated one from the Alexandria database"}, "ground_state": {"method": "r²SCAN", "program": "dft", "energy_above_hull_meV_per_atom": 5, "magnetic_order": "none"}, "notes_on_the_results": {"notes": ["The free electrons' plasma energy is 8.20 eV (8.0 across c and 8.5 along c). With the transitions between bands, the lowest plasmon lies at 11.14 eV, where the mean ε₁ rises through zero and ε₂, with the free electrons' part, is 1.7.", "Up to 8 eV, the mean ε₂ of the transitions between bands has a local peak of 7.4 at 3.6 eV. It is already over 1 at 0.3 eV, the lowest energy that is looked at, so no onset is given. A clear window, in which it stays under 1 just above the plasmon, is looked for only where the plasmon lies under 5 eV.", "The absorption of a small sphere of it in water has no strong, clear peak between 0.5 and 5 eV, but rises to 71 μm² per μm³ by 5 eV. The sphere's plasmon needs ε₁ near −3.5 and a small ε₂."]}, "run_times": {"this_property": ["r²SCAN single point with independent-particle optics (9 atoms, 648 k-points, 120 bands, k·p interpolation between the k-points): 1.8 min on 4 vCPUs (AMD EPYC)."]}}